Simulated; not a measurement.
{"formula": "Cs2Th2S5", "space_group": "Cmce", "property": "orbital make-up of the electronic states", "method": {"name": "r²SCAN+rVV10, with Löwdin's projections of the states", "program": "our DFT code", "known_error": "In our tests on 61 crystals, our DFT code and VASP agreed within 0.05 eV on a centre and 1 point on a share nine times in ten, but another choice of orbitals often changes a share by 10 to 60% of itself, and typically moves a centre by 0.1 eV, or by 0.3 for an early metal's d and 0.7 for a metal's p."}, "notes": ["Our DFT code projects the states on free atoms' orbitals, made orthogonal by Löwdin's method, and our own script averages over energy, so counts and shares are approximate.", "A shell's centre is the mean energy of the middle 80% of its filled states, over all its element's atoms, and its marks are the means around their 10% and 90% points. Its count includes its share of the bonds, so a formally empty shell has one too.", "Energies are from the valence-band top, and states are counted down to −12 eV, or −17 for Cs 5p, Th 6d and S 3p. A shell may have gaps between its marks, so its centre is a mean and needn't be a level. Weight in a distant band can pull a mark far out, and the centre too.", "The shares of the highest filled and the lowest empty state are means over any states that are degenerate with them. Those within 0.3 eV can differ, since a flatter band nearby can outweigh that state.", "In reality the 5f states of Th are much changed by spin–orbit coupling and by correlation, which are left out, so their figures are only a rough guide.", "The rest of the states lies in shells that aren't named, such as most elements' outer s, or in no orbital, as between the atoms. Most metals' empty p shells aren't projected on, so their neighbours' counts and shares take in part of that weight.", "The empty d shell of Cs isn't projected on, so the other atoms' shares take in part of that weight.", "The d shell of Th is wide enough to take in part of the neighbours' states, so its weight in the filled states can be too high.", "The f shell of Th is empty in the free atom, so its count is mixed in from other states, and its weight in the filled states depends much on the projection.", "r²SCAN puts the empty f levels of Th too low, so their share of the lowest empty states can be too high.", "These states are calculated without spin–orbit coupling, which would split Cs 5p, Th 5f and Th 6d.", "The remaining notes are on the crystal's structure and ground state.", "The gap in r²SCAN+rVV10 is typically 20 to 30% too narrow, by our tests.", "With spin–orbit coupling a gap in r²SCAN+rVV10 is usually too narrow, so it needn't be nearer the real one than the gap without."], "structure": {"cell": {"a": 16.712, "b": 7.899, "c": 7.905}, "sites": [["Cs", "8d", 0.2089, 0, 0], ["Th", "8f", 0, 0.1652, 0.3347], ["S", "4a", 0, 0, 0], ["S", "16g", 0.1044, 0.1436, 0.6434]], "relaxed_in": "r²SCAN+rVV10", "starting_structure": "a calculated one from the Alexandria database"}, "values": {"filled_shells": {"Cs 5p": {"electrons_per_atom": 6.0, "centre_eV": -8.01, "lower_mark_eV": -8.4, "upper_mark_eV": -7.6}, "Th 6d": {"electrons_per_atom": 2.2, "centre_eV": null, "lower_mark_eV": null, "upper_mark_eV": -1.2}, "Th 5f": {"electrons_per_atom": 0.6, "centre_eV": -1.5, "lower_mark_eV": -5.3, "upper_mark_eV": -0.4}, "S 3p": {"electrons_per_atom": 4.7, "centre_eV": -1.8, "lower_mark_eV": -3.3, "upper_mark_eV": -0.5}}, "shares_within_0.3_eV_of_the_valence_band_top_percent": {"S 3p": 89, "Th 5f": 5, "Th 6d": 2, "the rest": 3}, "shares_within_0.3_eV_of_the_conduction_band_bottom_percent": {"Th 6d": 70, "Th 5f": 17, "S 3p": 4, "the rest": 9}, "shares_of_the_highest_filled_state_percent": {"S 3p": 90, "Th 5f": 7, "the rest": 4}, "shares_of_the_lowest_empty_state_percent": {"Th 6d": 73, "Th 5f": 13, "S 3p": 3, "the rest": 11}}, "ground_state": {"method": "r²SCAN+rVV10", "program": "our DFT code", "energy_above_hull_meV_per_atom": 0, "magnetic_order": "none"}, "notes_on_the_results": {"notes": ["Part of Th 6d lies far down, among the s bands, which pull its lower mark down to −11.5 eV, and can pull its centre too, which comes out at −3.73 eV, so neither is given as a value.", "The highest energy at which Cs 5p holds most of the states is −7.67 eV, and the next band begins 3.70 eV above that."]}, "run_times": {"this_property": ["Our DFT code, r²SCAN+rVV10 single point with density of states (18 atoms, 4×4×4 k-mesh, 448-point k-mesh for the density of states): 40 s on 16 vCPUs (AMD EPYC)."]}}